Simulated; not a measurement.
{"formula": "Zn3MnTe4", "space_group": "P-43m", "property": "effective masses", "method": {"name": "r²SCAN+rVV10 without spin–orbit coupling or phonons, as the bare bands' conductivity masses, averaged over each edge's carriers at 300 K", "program": "The DFT code and BoltzTraP2 26.3.1", "known_error": "We have no test on magnets, whose masses depend strongly on the functional."}, "notes": ["The distance to the next band is the least at one k-point, among the states within 0.1 eV of the edge.", "The masses are averaged over magnetic domains.", "Spin–orbit coupling on its heavy atoms can change the masses markedly.", "The moments are held in their order, which a real crystal may have lost at 300 K. Another order, even of nearly the same energy, can halve or double a heavy mass.", "The remaining notes are on the crystal's structure and ground state.", "Without a U, the gap in r²SCAN+rVV10 of a compound with moments on an open d shell can be several times too narrow.", "With spin–orbit coupling a gap in r²SCAN+rVV10 is usually too narrow, so it needn't be nearer the real one than the gap without.", "r²SCAN+rVV10 can choose the wrong magnetic order, or give one to a crystal that really has none."], "values": {"electron_mass_mₑ": 0.99, "electron_density_of_states_mass_mₑ": 0.91, "effective_density_of_conduction_states_at_300_K_per_cm3": 2.2e+19, "distance_to_the_next_conduction_band_of_its_spin_eV": 0.04, "hole_mass_mₑ": 0.51, "hole_density_of_states_mass_mₑ": 2.3, "effective_density_of_valence_states_at_300_K_per_cm3": 8.6e+19, "distance_to_the_next_valence_band_of_its_spin_eV": 0.0}, "structure": {"cell": {"a": 6.137}, "sites": [["Zn", "3c", 0, 0.5, 0.5], ["Mn", "1a", 0, 0, 0], ["Te", "4e", 0.2541, 0.2541, 0.2541]], "relaxed_in": "r²SCAN+rVV10", "starting_structure": "a calculated one, made by putting other elements into a structure from the Materials Project or the Crystallography Open Database and relaxing it with the learned potential PET-OMat"}, "ground_state": {"method": "r²SCAN+rVV10", "program": "dft", "energy_above_hull_meV_per_atom": 18, "magnetic_order": "antiferromagnetic"}, "notes_on_the_results": {"notes": ["The magnetic cell is twice as large as the crystal's primitive cell. That folds the bands, so the next band can be the same one, brought from another wavevector."]}, "run_times": {"this_property": ["r²SCAN+rVV10 single point with band energies, 7 runs (16 atoms, 128 k-points, spin-polarised): from 20 s (bands at 1 k-point) to 3.0 min (bands at 320 k-points) on 16 vCPUs (AMD EPYC), summing to 13 min.", "BoltzTraP2, band interpolation and Boltzmann transport (16 atoms, 18 bands, 615 irreducible k-points): 21 s on 4 vCPUs (Intel Xeon).", "Together these used 3.4 vCPU-hours."]}}